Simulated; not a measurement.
{"material": "amorphous As₁₃Se₄₁S₃₁Te₁₅", "nominal_atomic_percent": {"As": 13.0, "S": 31.0, "Se": 41.0, "Te": 15.0}, "how_its_cells_were_made": "A learned potential (a NEP) cooled 6 melts of about 100 atoms (starting temperature 1200 K) at 0.7 K/ps, under 0.3 GPa, and another, PET-MAD, annealed them. VASP, in r²SCAN+rVV10 without spin, then relaxed each glass's atoms and volume at 0 K. The melts were cooled under a load, which was chosen to bring six trial glasses near their measured densities. So fast a quench leaves more disorder than a real glass has, and the composition may really crystallise or unmix.", "cell": "Number 5 of 5. One cell's values scatter about the glass's.", "atoms_in_the_cell": {"As": 14, "S": 32, "Se": 42, "Te": 15}, "structure": {"method": "A learned potential's quench, last relaxed in r²SCAN+rVV10 by our DFT code.", "cubic_cell_side_angstrom": 14.558, "positions_angstrom": {"As": [[6.21, 7.87, 10.0], [3.11, 2.43, 8.75], [1.11, 5.87, 2.79], [12.64, 1.1, 4.83], [5.66, 8.73, 6.43], [9.68, 2.09, 6.88], [4.61, 11.49, 0.06], [14.04, 8.64, 8.64], [3.2, 5.68, 7.88], [13.69, 4.49, 10.92], [9.04, 10.01, 14.19], [3.51, 6.76, 12.33], [5.09, 5.69, 5.12], [6.6, 1.53, 9.44]], "S": [[3.5, 14.48, 5.15], [7.95, 4.85, 3.23], [9.73, 2.08, 13.68], [1.31, 1.19, 13.54], [2.61, 12.01, 13.57], [11.86, 11.9, 8.64], [4.68, 2.39, 10.38], [3.3, 10.83, 10.37], [1.96, 4.35, 9.21], [3.01, 12.8, 9.91], [3.54, 14.04, 3.14], [8.55, 10.61, 10.36], [4.09, 9.46, 0.89], [9.32, 1.69, 2.49], [1.61, 8.84, 7.71], [11.72, 5.66, 11.2], [8.28, 7.3, 10.93], [14.54, 0.94, 0.59], [1.06, 4.15, 1.5], [0.23, 7.99, 10.7], [1.75, 1.19, 10.11], [12.61, 2.94, 2.72], [4.71, 6.09, 14.15], [9.35, 0.49, 8.53], [9.54, 3.73, 8.47], [4.15, 5.06, 3.17], [9.51, 2.21, 11.64], [9.8, 13.84, 5.04], [11.93, 11.44, 1.74], [0.2, 5.43, 12.73], [8.81, 10.19, 4.63], [2.91, 7.76, 8.87]], "Se": [[7.38, 3.81, 8.97], [12.94, 14.27, 14.27], [0.37, 0.52, 5.06], [7.19, 10.62, 6.08], [7.07, 4.33, 5.23], [6.95, 7.2, 7.79], [6.6, 7.2, 14.07], [11.79, 7.01, 12.9], [1.97, 10.45, 12.14], [13.21, 2.45, 12.15], [1.66, 6.1, 6.07], [12.25, 6.33, 1.36], [10.28, 8.86, 7.22], [2.32, 12.2, 2.93], [7.44, 10.31, 1.37], [14.46, 1.2, 8.96], [7.9, 5.89, 12.55], [11.96, 13.35, 4.95], [0.51, 9.45, 1.49], [2.27, 4.7, 12.72], [1.11, 7.23, 0.84], [10.31, 4.06, 14.43], [7.84, 13.7, 14.36], [4.31, 2.69, 0.56], [9.64, 12.42, 13.84], [6.2, 1.59, 7.03], [12.1, 2.15, 7.01], [7.24, 1.73, 2.12], [13.87, 11.85, 9.56], [9.87, 12.04, 11.27], [13.56, 12.07, 0.36], [5.99, 10.75, 12.76], [13.21, 6.55, 7.72], [4.98, 5.89, 10.57], [11.84, 10.57, 6.84], [2.56, 13.1, 7.77], [11.23, 7.35, 8.76], [9.86, 3.89, 3.34], [11.14, 9.59, 0.82], [6.17, 7.75, 4.32], [12.67, 8.34, 4.28], [8.49, 11.63, 3.01]], "Te": [[11.57, 1.27, 10.65], [0.45, 9.22, 4.0], [6.72, 11.86, 9.34], [14.55, 13.54, 7.51], [5.82, 13.83, 6.04], [12.91, 3.93, 0.6], [3.49, 0.45, 14.14], [8.8, 13.1, 7.17], [6.68, 2.59, 14.21], [6.47, 13.14, 11.97], [13.25, 9.09, 12.16], [1.18, 3.63, 5.54], [12.84, 5.75, 3.8], [3.58, 2.96, 4.23], [3.94, 10.22, 3.19]]}}, "density": {"method": "The volume that VASP's r²SCAN+rVV10 gave after the learned potential's quench.", "known_error": "It was about 4% under the measured density in 32 chalcogenide glasses and films.", "g_per_cm3": 3.93}, "thermal_conductivity": {"method": "Calculated by the harmonic theory of Allen and Feldman, in r²SCAN+rVV10 without spin, by our plane-wave PAW DFT code. That relaxed the cell's atoms again at its volume, to 0.003 eV/Å, and found its force constants by perturbation theory, at 300 eV and Γ. They were interpolated to 4×4×4 wavevectors, with the long-ranged forces of the Born charges. A mode's diffusivity sums its couplings to the others by the heat flux, and we gave that sum's delta function a Gaussian's standard deviation of 0.4 meV, which is four spacings of the lower half of the modes. The modes have Bose–Einstein statistics, and the structure is frozen at every temperature. Anharmonicity, the long free paths of sound waves, any electrons' heat and a film's interfaces are left out.", "known_error": "It usually reads low, and it failed its check on changes. For about 35 chalcogenide glasses and films at room temperature, it gave a median of about 0.75 of the measured value, and 0.6 to 1.15 for eight in ten. Most bulk selenides read about 0.7, as did Ge₂Sb₂Te₅, the best-measured film, while one laboratory's films and two Te-rich glasses mostly read high. It followed the changes among bulk Ge–Ga–Se glasses, but among like tellurides it did worse than assuming none. Other temperatures are unchecked, and many such glasses soften or crystallise below 600 K.", "cautions": ["Some of these results are doubtful; see the notes after them."], "at_300_k_w_per_m_k": 0.131, "along_x_y_and_z_at_300_k_w_per_m_k": [0.151, 0.122, 0.12], "by_temperature_w_per_m_k": {"100 K": 0.122, "150 K": 0.127, "200 K": 0.129, "250 K": 0.13, "300 K": 0.131, "400 K": 0.132, "500 K": 0.132, "600 K": 0.132}, "notes_on_the_results": {"cautions": ["In this cell, some interpolated modes away from Γ are imaginary, and are left out."]}}, "dielectric_response": {"method": "Perturbation theory in r²SCAN+rVV10 by our DFT code, on one shifted k-point, with the ions' part from the harmonic modes at Γ. One soft mode can dominate that part in a cell.", "known_error": "These weren't checked against measurements, and defect levels in a quenched cell's gap can inflate them. In 99 chalcogenide cells the electronic constant was a median 6% above that of a method in VASP, and the static one 9%.", "electronic_dielectric_constant": 8.07, "static_dielectric_constant": 12.0, "mean_born_charges_e": {"As": 1.76, "S": -0.74, "Se": -0.4, "Te": 1.05}}, "notes_on_the_results": {"remarks": ["One melt gave no relaxation. The relaxation stalled."]}, "run_times": ["r²SCAN+rVV10 relaxation, perturbation theory with a field and Allen–Feldman sums in our DFT code (103 atoms): 1,245 s on 16 vCPUs (AMD EPYC)."]}